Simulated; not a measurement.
{"formula": "CaLa2PdIn3Ge2", "space_group": "Amm2", "property": "optical response and colour of a metal", "method": {"name": "r²SCAN", "program": "dft", "known_error": "In our tests on 21 metals, its reflectance near 633 nm missed the measured one by 4 percentage points in the median, but by 19 to 28 in copper, TiN and AuAl₂, and in an earlier test by 38 in VN."}, "notes": ["The spectrum is that of independent particles, without local fields or spin–orbit coupling. The free electrons' damping isn't calculated, but taken as 0.1 eV. The transitions between bands are smeared by 0.1 eV, and their lifetimes, which would smooth peaks and dips, are left out.", "A reflectance is a flat surface's at normal incidence, and the colour is that of its mirror reflection in daylight. They and ε are means over polarisations. The film is free-standing and has that mean ε, and the sunlight is AM1.5G. The sphere is far smaller than the wavelength, and a value for a range is a mean over photon energy.", "r²SCAN misplaces the f levels of La, so the transitions from or to them are unreliable.", "The lowest plasmon is taken as the first energy at which ε₁ rises through zero with an ε₂ under 2, or under 5 if that zero is sharp. The strongest peak of energy loss can lie far higher. Over 8 eV ε₁ often grazes zero, so the plasmon can be many eV wide, and another zero could have counted. Its energy hasn't been tested against measurement."], "values": {"unscreened_plasma_energy_of_free_electrons_eV": 2.77, "least_unscreened_plasma_energy_over_polarisations_eV": 2.64, "polarisation_of_plasmon_and_onset": "none, as they are those of the mean ε", "lowest_plasmon_eV": 12.86, "interband_onset_eV": null, "reflectance_percent": {"450 nm": 50, "550 nm": 55, "633 nm": 55, "650 nm": 56}, "permittivity_at_633_nm": {"ε1": 2.7, "ε2": 25}, "interband_ε2": {"0.5 eV": 22, "0.75 eV": 23, "1 eV": 25, "1.25 eV": 27, "1.5 eV": 30, "2 eV": 25, "3 eV": 14, "5 eV": 7.0}, "colour_CIELAB": {"L*": 79, "a*": 0, "b*": 4, "C*": 4}, "sunlight_absorbed_by_an_opaque_piece_percent": 46, "daylight_through_a_10_nm_film_percent": 20, "width_of_hyperbolic_range_eV": 0.0, "absorption_of_a_small_sphere_in_water_um2_per_um3": {"400 to 700 nm": 14, "700 to 1350 nm": 3.9}, "mean_interband_ε2_from_800_to_2500_nm": 25}, "structure": {"cell": {"a": 4.496, "b": 12.999, "c": 7.54}, "sites": [["Ca", "2a", 0, 0, 0], ["La", "4d", 0, 0.2059, 0.3855], ["Pd", "2a", 0, 0, 0.5948], ["In", "2b", 0.5, 0, 0.3515], ["In", "4e", 0.5, 0.1185, 0.7118], ["Ge", "4e", 0.5, 0.1663, 0.0925]], "relaxed_in": "r²SCAN", "starting_structure": "a calculated one from the Open Quantum Materials Database"}, "ground_state": {"method": "r²SCAN", "program": "dft", "energy_above_hull_meV_per_atom": 1, "magnetic_order": "none"}, "notes_on_the_results": {"notes": ["The free electrons' plasma energy is 2.77 eV (2.9 along a, 2.6 along b and 2.8 along c). The mean ε₁ first rises through zero at 0.50 eV, but with an ε₂ of 28 that is too damped to count as a plasmon. The lowest zero that is sharp, or has little loss, is the plasmon at 12.86 eV.", "Up to 8 eV, the mean ε₂ of the transitions between bands has a local peak of 30 at 1.6 eV. It is already over 1 at 0.3 eV, the lowest energy that is looked at, so no onset is given. A clear window, in which it stays under 1 just above the plasmon, is looked for only where the plasmon lies under 5 eV.", "At 633 nm, by axis, ε is 0.32 + 15i along a, 0.86 + 30i along b and 7.0 + 30i along c. Depending on the polarisation, it reflects 49% along a, 59% along b and 57% along c, a contrast of 10 points.", "The absorption of a small sphere of it in water has no strong, clear peak between 0.5 and 5 eV, but rises to 74 μm² per μm³ by 5 eV. The sphere's plasmon needs ε₁ near −3.5 and a small ε₂.", "From 2.26 eV to 3.72 eV, ε₁ is negative for one polarisation and positive for another, and that is the widest of several such stretches. But to count as hyperbolic it has to be larger in size than ε₂ in both, and no such range is 0.05 eV wide. Within that stretch it comes nearest at 3.08 eV, where ε is 4.5 + 11i along a, −3.3 + 15i along b and −6.1 + 15i along c."]}, "run_times": {"this_property": ["r²SCAN single point with independent-particle optics (9 atoms, 288 k-points, 96 empty bands): 31 min on 16 vCPUs (AMD EPYC)."]}}